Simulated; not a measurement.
{"formula": "Zr3O3N2", "space_group": "Cmcm", "property": "lattice thermal conductivity", "of": {"temperature_K": 600}, "method": {"name": "the phonons' Boltzmann equation with three-phonon, four-phonon and isotope scattering, and wave-like tunnelling between branches, on forces from r²SCAN", "program": "The DFT code, phono3py 4.13 and FourPhonon 1.3, with our own scripts for the force constants", "known_error": "In our test of r²SCAN near 300 K on 7 crystals with such strongly damped phonons, it was typically a factor of 1.4 from the measured value, and mostly too low."}, "notes": ["The crystal is taken as perfectly ordered, and any mixing of its elements on one kind of site, as in a solid solution, would usually lower the conductivity, and greatly if their masses differ widely.", "The conductivity is a mean over directions, for the perfect lattice as it is at 0 K, whether or not that survives to this temperature.", "The force constants were fitted to the forces in 86 randomly displaced supercells, with Born charges found by perturbation theory with r²SCAN.", "The strongest bonds set the cubic forces' share, which says little of a loosely held atom.", "The carriers' medians are weighted by the heat that each mode carries, and that of the free path needn't be the product of the other two. These medians follow whichever modes still carry the heat, so more scattering can raise them.", "Branches are counted from the lowest at each wavevector.", "The phonons' mesh has 550 wavevectors, and a listed mode's share of the heat is that of all its equivalent wavevectors together. The modes nearest Γ also stand for the longer waves that the mesh misses, so their shares, and those of the lowest frequencies, depend on the mesh.", "Tunnelling between branches is in the conductivity, and is left out of the shares of the heat and of the medians.", "The grains' walls are taken to scatter every phonon. The values by axis within one grain have the bulk crystal's tunnelling.", "An element's sites are numbered in the order in which the structure lists them.", "Wavevectors q are in the reciprocal axes of the conventional cell. After ≡ comes the shortest equivalent one.", "The remaining notes are on the crystal's structure and ground state.", "The gap in r²SCAN is typically 20 to 30% too narrow, by our tests."], "caution": "Some of these results are doubtful; see the notes after them.", "structure": {"cell": {"a": 4.048, "b": 10.643, "c": 10.646}, "sites": [["Zr", "4c", 0, 0.1909, 0.25], ["Zr", "8f", 0, 0.1434, 0.5577], ["O", "4c", 0, 0.753, 0.25], ["O", "8f", 0, 0.0436, 0.1156], ["N", "8f", 0, 0.2987, 0.0789]], "relaxed_in": "r²SCAN", "starting_structure": "a calculated one from the Materials Project"}, "values": {"conductivity_W_per_m_K": 7.1, "conductivity_by_axis_W_per_m_K": {"a": 7.5, "b": 5.7, "c": 8.1}, "isotopically_pure_conductivity_W_per_m_K": 7.1, "conductivity_in_100_nm_grains_W_per_m_K": 4.9, "conductivity_by_axis_within_one_100_nm_grain_W_per_m_K": {"a": 5.3, "b": 3.8, "c": 5.5}, "frequency_below_which_heat_is_carried_in_100_nm_grains_cm-1": {"50%": 96, "90%": 307}, "percent_of_heat_by_the_lowest_three_branches_in_100_nm_grains": 59, "lattice_thermal_diffusivity_mm2_per_s": 2.7, "isochoric_heat_capacity_MJ_per_m3_K": 2.66, "heat_carriers": {"median_free_path_nm": 37, "median_speed_km_per_s": 3.6, "median_lifetime_ps": 8.7, "percent_of_heat_capacity_that_carries_half_the_heat": 0.75}, "frequency_below_which_heat_is_carried_cm-1": {"50%": 71, "90%": 235}, "percent_of_heat_by_frequency_cm-1": {"0 to 50": 32, "50 to 100": 35, "100 to 150": 14, "150 to 200": 4, "200 to 250": 5, "250 to 300": 2, "300 to 350": 1, "350 to 400": 1, "over 400": 5}, "percent_of_heat_by_branch": {"1": 30, "2": 25, "3": 17, "4": 5, "5": 4, "6": 1, "7 to 48": 18}, "modes_that_carry_the_most_heat": [{"branch": 1, "at": "q = (0, 1/5, 1/5)", "equivalent_wavevectors": 4, "frequency_cm-1": 33, "speed_km_per_s": 4.1, "lifetime_ps": 69, "percent_of_heat": 3.5}, {"branch": 2, "at": "q = (0, 0, 1/5)", "equivalent_wavevectors": 2, "frequency_cm-1": 28, "speed_km_per_s": 4.5, "lifetime_ps": 95, "percent_of_heat": 3.3}, {"branch": 1, "at": "q = (1/11, 0, 0)", "equivalent_wavevectors": 2, "frequency_cm-1": 19, "speed_km_per_s": 2.8, "lifetime_ps": 180, "percent_of_heat": 3.1}, {"branch": 2, "at": "q = (1/11, 1/5, 1/5)", "equivalent_wavevectors": 8, "frequency_cm-1": 48, "speed_km_per_s": 4.3, "lifetime_ps": 28, "percent_of_heat": 3.1}, {"branch": 2, "at": "q = (1/11, 0, 0)", "equivalent_wavevectors": 2, "frequency_cm-1": 33, "speed_km_per_s": 4.3, "lifetime_ps": 64, "percent_of_heat": 2.6}, {"branch": 2, "at": "q = (0, 1/5, 1/5)", "equivalent_wavevectors": 4, "frequency_cm-1": 41, "speed_km_per_s": 4.5, "lifetime_ps": 37, "percent_of_heat": 2.2}, {"branch": 3, "at": "q = (0, 1/5, 0)", "equivalent_wavevectors": 2, "frequency_cm-1": 49, "speed_km_per_s": 7.8, "lifetime_ps": 21, "percent_of_heat": 2.2}, {"branch": 1, "at": "q = (0, 1/5, 0)", "equivalent_wavevectors": 2, "frequency_cm-1": 16, "speed_km_per_s": 2.5, "lifetime_ps": 190, "percent_of_heat": 2.1}], "heat_capacity_weighted_anharmonic_linewidth_percent_of_frequency": 4.1, "cubic_forces_at_classical_thermal_displacements_percent_of_harmonic": 18, "four_phonon_percent_of_heat_carrying_phonons_scattering": 9, "tunnelling_percent_of_conductivity": 10}, "ground_state": {"method": "r²SCAN", "program": "dft", "energy_above_hull_meV_per_atom": 7, "magnetic_order": "none"}, "notes_on_the_results": {"notes": ["The conductivity would be 10% higher without four-phonon scattering, and unchanged in the relaxation-time approximation.", "Our own correction for the longest sound waves, which phono3py's mesh samples poorly, gives 13% of the conductivity.", "Tunnelling isn't calculated again for the mean values without four-phonon scattering, with one isotope of each element and in grains, but is held at 0.68 W/(m K).", "By the fitted force constants, the lowest optical mode at Γ is 114 cm⁻¹, moving the atoms mostly along a, with 78% of its kinetic energy on Zr (78% on Zr2) and 18% on O (18% on O2); and the lowest mode of the waves that double the cell, at the zone-boundary point q = (1, 0, 0) ≡ (0, 1, 0), is 54 cm⁻¹, moving the atoms mostly along a, with 85% of its kinetic energy on Zr (54% on Zr2 and 31% on Zr1).", "At 600 K its phonons are strongly damped. Heat then also shifts their frequencies, which is left out, and can change the value by a third or more.", "A separate calculation of its harmonic spectrum, by frozen waves, found no imaginary mode at its own wavevectors."]}, "run_times": {"this_property": ["Drawing of randomly displaced supercells: 2 s on 4 vCPUs (AMD EPYC).", "r²SCAN single point, 16 runs: from 16 s (64 atoms, 3 k-points) to 28 s (48 atoms, 2×2×2 k-mesh) on 4 vCPUs (AMD EPYC), summing to 6.1 min.", "r²SCAN single point, 74 runs: from 9 s (48 atoms, 12 k-points) to 26 s (80 atoms, 2×2×2 k-mesh) on 16 vCPUs (AMD EPYC), summing to 17 min.", "r²SCAN DFPT permittivity and Born charges with their ground state (16 atoms, 48 k-points, further k-points of its own for the field's response): 24 s on 16 vCPUs (AMD EPYC).", "phono3py and FourPhonon, phonon Boltzmann transport with three-phonon scattering and randomly sampled four-phonon processes, after a fit of force constants to given forces (16 atoms, 550 three-phonon q-points): 3.5 min on 16 vCPUs (AMD EPYC).", "Together these used 6.0 vCPU-hours."]}}